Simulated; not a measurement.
{"material": "amorphous SiO₂/largely crystalline HfO₂ with an oxide layer of 50% Ba and 50% Sr", "family": "dipole layers between amorphous silica and largely crystalline hafnia", "design": {"dopant": "Ba", "codopant": "Sr", "share": 50}, "added_cations_1e14_per_cm2": {"Ba": 3.63, "Sr": 3.63}, "method": "Learned potentials made this structure. NEP89 quenched the two films, and PET-MAD relaxed them, and then, with every mass set to 25 u, melted the middle of the stack at 5000 K, held it at 3200 K for 4.5 ps, cooled it to 1400 K in 9 ps and then to 100 K, and relaxed it. r²SCAN at 500 eV (PAW, Γ point, dipole correction) then relaxed it for up to 12 steps, towards 0.12 eV/Å. Atoms tagged 0 stayed where the potentials put them, and those tagged 2 moved as one body. The undoped stacks' and crystalline oxides' values were calculated beforehand in the DFT code, with the same PAW files. A threshold shift is the vacuum step of a blank, which is the same stack with a layer of HfO₂, less this stack's.", "check_against_measurements": "This method missed its check: for six elements, differences between mean shifts were 0.32 V off, where 0.25 was allowed and predicting no change gives 0.44. That supports a large change's direction, and not its size. The other quantities are unchecked. No measured shift was compared for Ba. Measured with Sr alone, in other stacks: the most negative of five caps of unknown dose (Kirsch et al., Applied Physics Letters, 2008), whose shifts were 0.25 to 0.6 V in size (Sivasubramani et al., VLSI Symposium 2007).", "limits": "There is no silicon channel, gate metal or fixed charge, and the layer was put at the interface by hand. The potentials have no explicit long-range electrostatics. PET-MAD's energies favour large dipoles more than r²SCAN's do, so it probably exaggerates differences between layers. The slab's free faces can set its gap. The melt's height is fixed by an assumed volume for each oxide, which the added thickness mostly repeats.", "note": "This is one small glass. Its step scatters from glass to glass by 0.6 to 1.2 V, depending on the layer, so only the mean of many is a prediction. A state's shares are as the DFT code divides it among the atoms, and another division would give other shares.", "zero_of_the_shifts": "The blank only adds HfO₂ to HfO₂, which should shift nothing, yet its vacuum step lies 0.26 ± 0.05 V from that of the stack with no layer, for an unknown cause. So the zero of these shifts is unsure by about that much, and those from the blank were mostly more negative than the measured ones.", "threshold_shift_of_all_cells_V": {"mean": -1.174, "standard_error": 0.09, "cells": 127, "mean_from_the_stack_with_no_layer": -0.912}, "r2SCAN": {"vacuum_step_hafnia_less_silica_eV": 1.747, "slab_gap_eV": 2.259, "highest_filled_state_shares": {"O": 0.92, "Si": 0.0, "Hf": 0.03, "Sr": 0.01, "Ba": 0.04}, "lowest_empty_state_shares": {"O": 0.69, "Si": 0.29, "Hf": 0.0, "Sr": 0.0, "Ba": 0.02}, "threshold_shift_V": -3.602, "largest_force_left_eV_per_angstrom": 0.102, "dopants": {"Ba": {"effective_coordination_number": 4.27, "oxygen_bond_angstrom": 2.561, "share_of_its_oxygens_on_Si": 0.61, "share_of_its_oxygens_on_Hf": 0.39}, "Sr": {"effective_coordination_number": 5.13, "oxygen_bond_angstrom": 2.503, "share_of_its_oxygens_on_Si": 0.24, "share_of_its_oxygens_on_Hf": 0.76}}, "Si_O_Si_bridges": 45, "oxygens_on_one_Si": 6, "O_O_bonds": 0}, "structure_from_the_learned_potentials": {"cell_angstrom": [10.5, 10.5, 29.0], "elements": "O O O O O O O O O O Si O O Si O Si O Si Si Si O O Si O Si Si O O O O O O O O O Si Si Si Si O O O O Si Si Si Si O O O O O O Si O Si Si Si O Si Si O O O Si O O O O O O O Hf O O Hf O O O Hf Hf O Hf O Hf Hf Hf Hf O Hf O O Hf O O O Hf Hf Hf O O O O O O O O O O O O Hf Hf O Hf Hf O O O Hf O O Hf O O O O O Hf O O O O O O Hf O O Hf O O O O Hf Sr Ba O Sr O Ba Sr O Ba Ba Sr O O O O O", "tags": "0000001010011001100101110011100000010111111100110101001010111010101111111112112222111122112121221122222111122212112212111111212121221221221122221111111111111111", "positions_angstrom": [[5.554, 1.892, 6.009], [6.562, 4.452, 5.501], [10.26, 9.547, 7.447], [0.335, 1.472, 8.566], [4.855, 10.169, 7.374], [3.696, 0.195, 5.033], [9.705, 3.528, 11.402], [0.95, 10.071, 5.12], [0.857, 5.365, 12.398], [6.982, 8.707, 7.475], [5.445, 3.518, 6.304], [3.085, 6.875, 12.906], [6.257, 1.9, 13.861], [2.313, 3.588, 5.937], [0.058, 5.784, 7.712], [3.457, 6.829, 8.997], [6.328, 1.74, 18.279], [0.138, 5.9, 6.098], [1.889, 1.726, 8.169], [4.389, 6.806, 11.985], [4.656, 7.613, 8.279], [1.838, 7.29, 9.112], [2.003, 5.752, 13.549], [8.003, 3.688, 9.366], [2.177, 0.62, 5.493], [10.296, 10.442, 8.775], [7.938, 6.463, 12.07], [2.889, 4.548, 14.028], [7.83, 1.635, 11.075], [8.821, 9.131, 5.416], [3.919, 3.954, 5.846], [5.776, 3.847, 7.894], [0.394, 7.495, 5.748], [2.238, 0.575, 7.102], [6.264, 9.827, 5.234], [6.078, 9.356, 11.335], [7.304, 8.705, 5.861], [5.086, 1.169, 13.084], [1.386, 5.746, 8.656], [0.836, 8.677, 12.386], [8.83, 10.417, 9.447], [6.451, 5.628, 9.966], [3.894, 6.513, 10.493], [2.774, 1.811, 11.2], [7.601, 5.665, 5.944], [6.919, 4.729, 8.698], [8.564, 0.226, 11.031], [5.264, 8.171, 12.058], [7.612, 5.646, 7.566], [2.95, 5.459, 8.202], [9.173, 5.46, 5.497], [2.129, 0.449, 11.823], [2.057, 3.175, 7.485], [10.387, 9.056, 5.904], [0.737, 9.733, 9.917], [5.102, 0.3, 5.89], [6.794, 5.497, 11.601], [5.566, 8.991, 8.24], [1.757, 3.021, 11.54], [0.841, 10.01, 11.557], [8.206, 3.18, 10.901], [7.103, 7.134, 5.407], [5.402, 5.643, 12.443], [1.957, 2.213, 5.071], [0.679, 4.153, 11.334], [1.336, 4.87, 5.587], [5.834, 9.352, 9.753], [7.186, 3.942, 11.881], [4.047, 2.125, 12.145], [0.834, 4.896, 9.9], [2.799, 1.682, 9.553], [7.711, 9.432, 11.557], [4.754, 3.157, 18.303], [1.35, 6.521, 14.775], [8.256, 7.059, 20.278], [1.254, 7.29, 22.434], [4.744, 7.064, 20.217], [9.937, 4.267, 18.122], [8.253, 5.924, 23.91], [10.004, 4.625, 23.539], [4.756, 2.041, 22.437], [4.756, 5.921, 23.906], [9.96, 5.66, 19.748], [8.165, 1.832, 20.246], [1.171, 3.063, 18.386], [8.181, 8.416, 18.538], [6.502, 9.874, 23.536], [6.506, 4.628, 23.537], [1.182, 4.556, 19.989], [6.562, 0.556, 19.867], [6.502, 8.401, 22.144], [4.744, 3.519, 16.351], [1.253, 2.039, 22.439], [1.232, 7.079, 20.273], [1.252, 8.73, 23.959], [8.252, 0.672, 23.914], [4.752, 8.075, 18.29], [9.989, 0.364, 19.919], [10.002, 9.875, 23.537], [3.004, 3.151, 22.153], [10.004, 3.151, 22.151], [8.25, 8.731, 23.956], [4.757, 3.481, 23.964], [4.561, 7.903, 16.35], [1.27, 9.837, 20.097], [2.87, 6.947, 18.26], [5.536, 0.226, 11.854], [4.75, 0.672, 23.909], [10.004, 8.401, 22.147], [3.004, 8.402, 22.147], [2.876, 4.323, 18.142], [8.253, 7.289, 22.432], [2.92, 5.626, 19.81], [3.098, 1.803, 18.246], [4.753, 7.29, 22.433], [3.005, 4.625, 23.539], [1.289, 1.854, 20.255], [1.254, 5.92, 23.908], [8.206, 9.076, 16.576], [6.564, 5.631, 19.754], [10.003, 9.53, 18.432], [1.009, 2.476, 16.51], [1.314, 8.436, 18.588], [1.173, 8.905, 16.589], [8.254, 3.482, 23.964], [8.187, 9.799, 20.064], [10.001, 5.872, 21.952], [9.977, 1.711, 18.481], [8.254, 2.038, 22.439], [4.737, 1.497, 20.335], [1.253, 3.479, 23.967], [2.996, 0.623, 21.953], [4.752, 4.51, 19.866], [3.004, 5.874, 21.953], [9.999, 0.623, 21.954], [2.906, 0.598, 19.832], [4.753, 8.729, 23.96], [6.501, 0.623, 21.953], [8.272, 3.028, 18.402], [6.156, 9.565, 18.532], [1.25, 0.671, 23.911], [6.505, 5.873, 21.95], [6.506, 3.152, 22.15], [3.002, 9.876, 23.537], [9.938, 7.407, 15.867], [6.926, 3.883, 15.107], [8.164, 2.233, 16.488], [3.423, 5.681, 16.234], [9.944, 0.343, 11.868], [2.895, 2.344, 15.093], [10.009, 0.561, 16.427], [6.606, 6.996, 18.247], [9.836, 7.304, 10.866], [2.822, 8.866, 14.706], [6.424, 0.267, 16.21], [9.936, 7.052, 18.217], [4.305, 0.322, 14.213], [6.634, 4.286, 18.108], [3.302, 9.475, 18.699], [8.269, 4.521, 20.02]]}, "structure_after_r2SCAN": {"cell_angstrom": [10.5, 10.5, 29.0], "elements": "O O O O O O O O O O Si O O Si O Si O Si Si Si O O Si O Si Si O O O O O O O O O Si Si Si Si O O O O Si Si Si Si O O O O O O Si O Si Si Si O Si Si O O O Si O O O O O O O Hf O O Hf O O O Hf Hf O Hf O Hf Hf Hf Hf O Hf O O Hf O O O Hf Hf Hf O O O O O O O O O O O O Hf Hf O Hf Hf O O O Hf O O Hf O O O O O Hf O O O O O O Hf O O Hf O O O O Hf Sr Ba O Sr O Ba Sr O Ba Ba Sr O O O O O", "tags": "0000001010011001100101110011100000010111111100110101001010111010101111111112112222111122112121221122222111122212112212111111212121221221221122221111111111111111", "positions_angstrom": [[5.554, 1.892, 6.009], [6.562, 4.452, 5.501], [10.26, 9.547, 7.447], [0.335, 1.472, 8.566], [4.855, 10.169, 7.374], [3.696, 0.195, 5.033], [9.64, 3.572, 11.44], [0.95, 10.071, 5.12], [0.72, 5.5, 12.368], [6.982, 8.707, 7.475], [5.445, 3.518, 6.304], [2.961, 7.0, 12.976], [6.063, 2.101, 13.888], [2.313, 3.588, 5.937], [0.058, 5.784, 7.712], [3.423, 6.883, 9.013], [5.782, 2.098, 18.292], [0.138, 5.9, 6.098], [1.889, 1.726, 8.169], [4.258, 6.912, 12.048], [4.656, 7.613, 8.279], [1.812, 7.379, 9.008], [1.777, 5.94, 13.59], [8.023, 3.743, 9.369], [2.177, 0.62, 5.493], [10.296, 10.442, 8.775], [7.767, 6.551, 11.99], [2.577, 4.699, 14.119], [7.741, 1.695, 11.006], [8.821, 9.131, 5.416], [3.919, 3.954, 5.846], [5.776, 3.847, 7.894], [0.394, 7.495, 5.748], [2.238, 0.575, 7.102], [6.264, 9.827, 5.234], [5.976, 9.453, 11.369], [7.304, 8.705, 5.861], [4.915, 1.338, 13.12], [1.355, 5.812, 8.687], [0.729, 8.808, 12.393], [8.802, 10.442, 9.395], [6.332, 5.625, 9.912], [3.755, 6.671, 10.541], [2.716, 1.922, 11.17], [7.601, 5.665, 5.944], [6.919, 4.729, 8.698], [8.484, 0.293, 10.965], [5.191, 8.237, 12.069], [7.612, 5.646, 7.566], [2.927, 5.46, 8.301], [9.173, 5.46, 5.497], [2.031, 0.589, 11.808], [2.057, 3.175, 7.485], [10.387, 9.056, 5.904], [0.733, 9.756, 9.91], [5.102, 0.3, 5.89], [6.646, 5.543, 11.56], [5.566, 8.991, 8.24], [1.708, 3.153, 11.433], [0.779, 10.117, 11.536], [8.147, 3.241, 10.92], [7.103, 7.134, 5.407], [5.255, 5.694, 12.404], [1.957, 2.213, 5.071], [0.589, 4.256, 11.347], [1.336, 4.87, 5.587], [5.761, 9.422, 9.757], [7.08, 4.006, 11.834], [4.004, 2.264, 12.041], [0.713, 5.029, 9.921], [2.796, 1.704, 9.53], [7.625, 9.526, 11.529], [4.159, 3.461, 18.427], [1.004, 6.776, 14.698], [7.661, 7.462, 20.254], [0.626, 7.713, 22.423], [4.124, 7.47, 20.197], [9.319, 4.674, 18.127], [7.626, 6.347, 23.899], [9.376, 5.048, 23.528], [4.128, 2.464, 22.426], [4.128, 6.344, 23.895], [9.35, 6.071, 19.751], [7.555, 2.217, 20.249], [0.549, 3.47, 18.391], [7.604, 8.786, 18.508], [5.874, 10.297, 23.525], [5.879, 5.051, 23.526], [0.567, 4.956, 19.977], [5.966, 0.918, 19.872], [5.875, 8.824, 22.133], [4.192, 3.694, 16.423], [0.625, 2.462, 22.427], [0.613, 7.485, 20.249], [0.625, 9.153, 23.948], [7.624, 1.095, 23.902], [4.161, 8.438, 18.293], [9.39, 0.756, 19.913], [9.374, 10.298, 23.526], [2.377, 3.574, 22.141], [9.376, 3.574, 22.14], [7.623, 9.154, 23.945], [4.13, 3.904, 23.952], [4.022, 8.161, 16.348], [0.669, 10.224, 20.095], [2.264, 7.303, 18.243], [5.438, 0.287, 11.972], [4.123, 1.095, 23.898], [9.376, 8.824, 22.136], [2.376, 8.825, 22.136], [2.32, 4.652, 18.205], [7.626, 7.712, 22.42], [2.315, 6.014, 19.824], [2.456, 2.132, 18.201], [4.125, 7.713, 22.421], [2.377, 5.048, 23.528], [0.682, 2.25, 20.236], [0.627, 6.343, 23.896], [7.67, 9.391, 16.534], [5.956, 6.022, 19.77], [9.433, 9.926, 18.41], [0.412, 2.945, 16.475], [0.732, 8.825, 18.59], [0.633, 9.26, 16.536], [7.627, 3.905, 23.952], [7.595, 10.189, 20.018], [9.373, 6.295, 21.94], [9.378, 2.112, 18.477], [7.626, 2.462, 22.427], [4.12, 1.949, 20.269], [0.625, 3.902, 23.955], [2.368, 1.046, 21.941], [4.153, 4.899, 19.917], [2.376, 6.297, 21.941], [9.372, 1.046, 21.942], [2.285, 0.979, 19.826], [4.126, 9.152, 23.949], [5.873, 1.046, 21.941], [7.666, 3.422, 18.451], [5.552, 9.938, 18.512], [0.623, 1.094, 23.9], [5.878, 6.296, 21.938], [5.879, 3.575, 22.138], [2.374, 10.3, 23.526], [9.474, 7.73, 15.856], [6.327, 4.247, 15.226], [7.598, 2.647, 16.518], [2.938, 5.926, 16.326], [9.875, 0.455, 11.762], [2.401, 2.47, 15.274], [9.444, 0.967, 16.436], [6.012, 7.372, 18.255], [9.739, 7.391, 10.945], [2.399, 9.147, 14.75], [5.934, 0.657, 16.224], [9.355, 7.442, 18.189], [4.008, 0.583, 14.21], [5.995, 4.654, 18.138], [2.706, 9.844, 18.694], [7.661, 4.915, 20.031]]}, "run_times": ["melt and quench of 2 cells with the learned potential PET-MAD, 64 runs (160 atoms): 2,020 to 5,320 s each on 4 vCPUs (AMD EPYC, Intel Xeon).", "r²SCAN relaxation, 127 runs (160 atoms): 115 to 1,219 s each on 16 vCPUs (AMD EPYC, Intel Xeon).", "HSE06 single point, 4 runs (160 atoms): 393 to 486 s each on 16 vCPUs (AMD EPYC)."]}